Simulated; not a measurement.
{"formula": "Sr6Al7O16F", "space_group": "I-42d", "property": "point defect", "of": {"defect": "N on O's site", "site": ["O", "16e", 0.0378, 0.2021, 0.7262]}, "method": {"name": "DD-RSH-CAM supercell at one k-point, with the atoms held where r²SCAN left them after a search in PBEsol, and corrected for its size", "program": "VASP 6.6.1, with our DFT code for the band gap and the permittivities, and pydefect 0.10.1 for the correction", "known_error": "Four deep acceptors' levels were 0.4 to 1.2 eV deeper than measured."}, "notes": ["Each charge's spin was chosen at a k-point that splits degenerate levels, and in PBEsol unless another came close there, so a higher one may be the true one. Only the nearest neighbours are listed, so longer bonds may be left out.", "The remaining notes are on the crystal's structure and ground state.", "The gap in r²SCAN is typically 20 to 30% too narrow, by our tests."], "caution": "Some of these results are doubtful; see the notes after them.", "values": {"host_band_gap_eV": 7.7, "stable_charges": [1, 0, -1], "transition_levels": [{"charges": "+1/0", "above_valence_band_eV": 3.1, "below_conduction_band_eV": 4.61}, {"charges": "0/-1", "above_valence_band_eV": 4.79, "below_conduction_band_eV": 2.91}]}, "structure": {"cell": {"a": 12.376, "c": 12.187}, "sites": [["Sr", "8c", 0, 0, 0.2993], ["Sr", "8d", 0.1057, 0.25, 0.125], ["Sr", "8d", 0.6403, 0.25, 0.125], ["Al", "4a", 0, 0, 0], ["Al", "8d", 0.3731, 0.25, 0.125], ["Al", "16e", 0.0163, 0.7301, 0.392], ["O", "16e", 0.0378, 0.2021, 0.7262], ["O", "16e", 0.048, 0.6021, 0.3373], ["O", "16e", 0.0669, 0.1907, 0.3119], ["O", "16e", 0.1474, 0.7153, 0.8309], ["F", "4b", 0, 0, 0.5]], "relaxed_in": "r²SCAN", "starting_structure": "a guess, made by putting other elements into another crystal's structure, and relaxing or resizing it with learned potentials"}, "ground_state": {"method": "r²SCAN", "program": "our DFT code", "energy_above_hull_meV_per_atom": 1, "magnetic_order": "none"}, "notes_on_the_results": {"notes": ["Charges from +1 to −1 were calculated, in a supercell of 60 atoms whose images lie 10.7 Å apart. There, at one mean-value k-point, away from Γ, VASP relaxed twelve defect structures with PBEsol, and then, with r²SCAN, the best at each charge that the defect held. A relaxation stops, often at its first step in the second functional, once it is predicted to gain under 4 meV more in the first or 8 meV in the second, and that gain is counted. One that runs out of steps may have up to 50 meV left. The size correction (after Kumagai and Oba) uses a static permittivity of 9.0 to 9.4 by axis. Of three sites it is on the one that is lowest at a charge of −1, by 0.01 and 0.70 eV in PBEsol. Its other charges were started only there, and on another site its levels may differ. Of the four sites that O has, only three were calculated.", "VASP then ran DD-RSH-CAM on three of the defect's structures and on the perfect cell, with the atoms held. Those are the states that were stable in r²SCAN or might become so, and the hybrid hasn't tested any other charge. The valence-band top is the perfect cell's highest level, moved by r²SCAN's step from its k-point to the true top, and the gap of 7.7 eV is DD-RSH-CAM's by our DFT code. DD-RSH-CAM's share of exact exchange falls from 100% at short range to 38% at long range, which is the inverse of the crystal's electronic permittivity, and is half way between at 0.4 Å.", "As the Fermi level rises through the gap, the defect's charge goes from +1 to 0, then −1. (+1/0) lies 3.10 eV above the valence-band top and 4.61 eV below the conduction-band bottom. (0/−1) lies 4.79 eV above the valence-band top and 2.91 eV below the conduction-band bottom.", "Counting from the valence-band top, the study from r²SCAN's energies, in HSE06's gap of 5.3 eV, has (+1/0) at 1.25 eV; (0/−1) at 2.75 eV. That puts (+1/0) 4.01 eV and (0/−1) 2.51 eV below HSE06's conduction-band bottom.", "At a charge of −1, it has 2 Al at 1.78 Å and 2 Sr at 2.57 Å, where O had 2 Al at 1.77 Å and 2 Sr at 2.56 to 2.59 Å. At a charge of 0, with one unpaired electron and 88% of the atoms' spin on one N, it has 2 Al at 1.85 Å and 2 Sr at 2.70 to 2.73 Å, where O had 2 Al at 1.77 Å and 2 Sr at 2.56 to 2.59 Å. At a charge of +1, with two unpaired electrons and 84% of the atoms' spin on one N, it has 2 Al at 1.90 Å, where O had 2 Al at 1.77 Å and 2 Sr at 2.56 to 2.59 Å (of which 2 Sr are now 2.89 to 2.96 Å away), and lies 0.3 Å off the site.", "At a charge of +1, DD-RSH-CAM leaves a force of 1.1 eV/Å, net of any in the perfect cell, on an atom, so that state might gain up to some tenths of an eV by relaxing.", "At a charge of +1 at least one starting structure didn't settle, or rearranged the whole cell, and is left out.", "In the study in r²SCAN, the last hole at a charge of +1 is bound hardly more deeply, if at all, than one that traps itself in the perfect crystal, which gains 1.22 eV with its self-interaction avoided. So it may belong or pass to the host, and that charge may not be stable. In our tests on nine oxides of Zn, Cd or main-group metals, DD-RSH-CAM's gap was always wider than the measured one, by 0.7 eV on average. So this gap may be too wide, and levels may lie nearer one edge or both than is given."]}, "run_times": {"this_property": ["Our DFT code, r²SCAN DFPT permittivity and Born charges with their ground state (60 atoms, 16 k-points, further k-points of its own for the field's response): 52 s on 16 vCPUs (Intel Xeon).", "Our DFT code, RPA@r²SCAN dielectric matrix at one q-point with its ground state (60 atoms, 1 k-point, 3,893 empty bands, 100 eV screening cutoff): 4.8 min on 16 vCPUs (Intel Xeon).", "Our DFT code, DD-RSH-CAM single point (60 atoms, 2×2×2 k-mesh): 2.7 min on 32 vCPUs (Intel Xeon).", "Our DFT code, r²SCAN single point (60 atoms, 16 k-points): 46 s on 4 vCPUs (Intel Xeon).", "Our DFT code, HSE06 single point (60 atoms, 2×2×2 k-mesh): 3.4 min on 32 vCPUs (Intel Xeon).", "Our DFT code, r²SCAN single point with band energies (60 atoms, 3×3×3 k-mesh, bands at 4 k-points): 20 s on 16 vCPUs (Intel Xeon).", "Our DFT code, r²SCAN DFPT Γ-point phonons, permittivity and Born charges with their ground state (60 atoms, 16 k-points, further k-points of its own for the field's response): 4.0 min on 16 vCPUs (Intel Xeon).", "pydefect, finite-size charge corrections, 13 runs: 1 to 4 s each on 4 vCPUs, summing to 38 s.", "Its runs, timed or not, include those on the perfect crystal, and the semilocal search for the defect's structures."]}}